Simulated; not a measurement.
{"formula": "K3Pb2Cl8", "space_group": "P-1", "property": "phonon spectrum", "method": {"name": "harmonic phonons by finite displacements in r²SCAN+rVV10", "program": "Our DFT code for the forces and phonopy 4.13 for the interpolation, with our own scripts for the force constants and sums", "known_error": "In our tests of r²SCAN, 11 of 136 crystals with a measured structure had an imaginary mode, and in 7 crystals whose lowest mode was at 20i to 73i cm⁻¹, VASP's lay within 9 cm⁻¹ of it."}, "notes": ["The force constants are from frozen waves at 8 distinct wavevectors, on a superlattice that is at least 17 Å across.", "The zone's boundary is listed only where a wave doubles the cell.", "The dispersion's lines are in the reciprocal axes of the conventional cell, and run from Γ up to the wave that doubles the primitive cell. A point with * is interpolated, which is least sure for the lowest branches, and can make a real mode imaginary. Without the LO–TO splitting, its longitudinal modes may be too low at ζ = 0, and any interpolated point is less sure.", "A negative frequency is an imaginary one.", "Wavevectors q are in the reciprocal axes of the conventional cell.", "The vibrations are calculated without spin–orbit coupling, which can shift them with such heavy atoms.", "The remaining notes are on the crystal's structure and ground state.", "r²SCAN+rVV10 can choose the wrong magnetic order, or give one to a crystal that really has none."], "caution": "Some of these results are doubtful; see the notes after them.", "structure": {"cell": {"a": 8.508, "b": 8.82, "c": 8.733, "alpha": 60.51, "beta": 60.46, "gamma": 62.06}, "sites": [["K", "1a", 0, 0, 0], ["K", "1d", 0.5, 0, 0], ["K", "1g", 0, 0.5, 0.5], ["Pb", "1c", 0, 0.5, 0], ["Pb", "1e", 0.5, 0.5, 0], ["Cl", "2i", 0.2159, 0.2877, 0.785], ["Cl", "2i", 0.231, 0.2845, 0.2174], ["Cl", "2i", 0.2358, 0.7115, 0.7896], ["Cl", "2i", 0.2689, 0.7325, 0.2156]], "relaxed_in": "r²SCAN+rVV10", "starting_structure": "a calculated one from the Materials Project"}, "values": {"has_imaginary_modes": true, "most_imaginary_frequency_cm-1": -18, "most_imaginary_at": "q = (0, 1/2, 1/2)", "highest_frequency_cm-1": 210, "optical_frequencies_at_gamma_cm-1": [18, 30, 38, 46, 51, 58, 70, 73, 79, 84, 89, 95, 110, 112, 116, 119, 123, 129, 132, 134, 134, 149, 153, 154, 157, 159, 161, 166, 171, 179, 179, 180, 183, 189, 191, 209], "frequencies_at_zone_boundary_cm-1": {"q = (0, 1/2, 1/2)": [-18, 19, 23, 35, 38, 39, 44, 48, 67, 69, 77, 83, 90, 90, 95, 103, 110, 122, 124, 125, 128, 130, 132, 142, 144, 146, 153, 156, 164, 166, 168, 174, 177, 183, 183, 186, 198, 198, 205], "q = (1/2, 0, 1/2)": [-15, 25, 26, 27, 33, 50, 51, 52, 59, 68, 80, 86, 87, 90, 98, 108, 115, 123, 124, 127, 128, 133, 137, 143, 149, 150, 151, 155, 162, 168, 170, 174, 177, 180, 181, 182, 191, 198, 202], "q = (1/2, 1/2, 0)": [-7, 12, 26, 31, 38, 39, 50, 52, 65, 65, 74, 87, 90, 99, 105, 112, 115, 117, 118, 123, 128, 134, 134, 138, 147, 150, 155, 155, 162, 165, 166, 170, 180, 182, 184, 187, 190, 195, 196], "q = (1/2, 1/2, 1/2)": [-5, 18, 31, 32, 37, 49, 55, 59, 65, 69, 79, 87, 90, 95, 99, 103, 103, 114, 121, 127, 127, 135, 136, 138, 140, 148, 153, 159, 164, 168, 171, 175, 175, 176, 183, 191, 191, 196, 206], "q = (0, 0, 1/2)": [12, 14, 20, 36, 38, 50, 56, 59, 63, 65, 78, 80, 86, 88, 89, 97, 107, 110, 114, 127, 132, 134, 136, 137, 145, 150, 153, 156, 159, 168, 169, 171, 180, 180, 183, 186, 193, 205, 207], "q = (0, 1/2, 0)": [13, 21, 28, 30, 36, 48, 52, 57, 65, 74, 78, 80, 88, 90, 97, 101, 104, 105, 113, 121, 124, 130, 132, 142, 150, 152, 154, 156, 165, 168, 170, 174, 174, 179, 181, 189, 199, 203, 208], "q = (1/2, 0, 0)": [16, 18, 26, 34, 37, 49, 54, 57, 69, 74, 81, 85, 86, 90, 94, 98, 109, 110, 127, 128, 130, 132, 134, 144, 148, 149, 154, 156, 163, 165, 170, 172, 175, 179, 182, 186, 191, 199, 210]}, "dispersion_cm-1": {"(ζ, 0, 0)": {"ζ = 0": [0, 0, 0, 18, 30, 38, 46, 51, 58, 70, 73, 79, 84, 89, 95, 110, 112, 116, 119, 123, 129, 132, 134, 134, 149, 153, 154, 157, 159, 161, 166, 171, 179, 179, 180, 183, 189, 191, 209], "ζ = 1/4*": [14, 16, 20, 30, 34, 39, 50, 57, 60, 72, 74, 81, 88, 91, 98, 107, 109, 115, 117, 125, 127, 132, 134, 140, 148, 152, 155, 156, 159, 165, 167, 171, 177, 179, 180, 182, 191, 197, 209], "ζ = 1/2": [16, 18, 26, 34, 37, 49, 54, 57, 69, 74, 81, 85, 86, 90, 94, 98, 109, 110, 127, 128, 130, 132, 134, 144, 148, 149, 154, 156, 163, 165, 170, 172, 175, 179, 182, 186, 191, 199, 210]}, "(0, ζ, 0)": {"ζ = 0": [0, 0, 0, 18, 30, 38, 46, 51, 58, 70, 73, 79, 84, 89, 95, 110, 112, 116, 119, 123, 129, 132, 134, 134, 149, 153, 154, 157, 159, 161, 166, 171, 179, 179, 180, 183, 189, 191, 209], "ζ = 1/4*": [11, 15, 22, 27, 34, 43, 50, 53, 63, 71, 72, 78, 83, 92, 101, 107, 107, 109, 114, 123, 126, 130, 132, 141, 147, 152, 154, 157, 164, 165, 167, 172, 177, 179, 181, 185, 191, 198, 209], "ζ = 1/2": [13, 21, 28, 30, 36, 48, 52, 57, 65, 74, 78, 80, 88, 90, 97, 101, 104, 105, 113, 121, 124, 130, 132, 142, 150, 152, 154, 156, 165, 168, 170, 174, 174, 179, 181, 189, 199, 203, 208]}, "(0, 0, ζ)": {"ζ = 0": [0, 0, 0, 18, 30, 38, 46, 51, 58, 70, 73, 79, 84, 89, 95, 110, 112, 116, 119, 123, 129, 132, 134, 134, 149, 153, 154, 157, 159, 161, 166, 171, 179, 179, 180, 183, 189, 191, 209], "ζ = 1/4*": [10, 11, 16, 29, 35, 42, 52, 54, 58, 70, 72, 78, 85, 89, 93, 106, 109, 111, 116, 127, 129, 132, 134, 140, 144, 151, 154, 155, 159, 167, 168, 172, 179, 181, 181, 183, 192, 195, 209], "ζ = 1/2": [12, 14, 20, 36, 38, 50, 56, 59, 63, 65, 78, 80, 86, 88, 89, 97, 107, 110, 114, 127, 132, 134, 136, 137, 145, 150, 153, 156, 159, 168, 169, 171, 180, 180, 183, 186, 193, 205, 207]}}, "density_of_states": {"bin_width_cm-1": 20, "percent_of_modes": [4, 9, 8, 6, 11, 9, 14, 11, 14, 11, 3], "percent_imaginary": 0.4}, "mean_frequency_cm-1": null, "zero_point_energy_meV_per_atom": null, "vibrational_entropy_J_per_K_mol_atoms": null, "isochoric_heat_capacity_J_per_K_mol_atoms": null}, "ground_state": {"method": "r²SCAN+rVV10", "program": "our DFT code", "energy_above_hull_meV_per_atom": 107, "magnetic_order": "antiferromagnetic", "kind_of_order_is_decided_in_this_method": false}, "notes_on_the_results": {"notes": ["No Born charges could be had, so the LO–TO splitting is left out near Γ, and the top of each band of modes may be too low. So may the highest frequency, and any gap between the bands may be too wide or not be real.", "There are imaginary modes at 4 of the 8 wavevectors that were calculated. The lowest calculated mode is 18i cm⁻¹ at q = (0, 1/2, 1/2). It has 53% of its kinetic energy on K and 47% on Cl. K moves furthest. So the crystal would probably distort at 0 K, unless zero-point motion prevents it. Heat can make such a structure stable, which harmonic phonons can't show.", "The sums over the modes don't count as values, since they need every mode to be real. With every imaginary mode, which is 0.4% of all, taken as a real one of the same size, the sums over the zone give a mean frequency of 116 cm⁻¹, a zero-point energy of 21.7 meV per atom, and at 298 K an entropy of 44.4 and a heat capacity of 24.2 J/(K·mol of atoms).", "The forces are those of its calculated antiferromagnetic order at 0 K.", "The remaining notes are on the crystal's structure and ground state.", "The magnetic order is undecided, since the lowest states are too close to rank with confidence. The spins lie 8.5 Å or more apart and hardly couple, so they would be paramagnetic at all but the lowest temperatures.", "The gap depends on the order: in r²SCAN+rVV10 and on the same k-points, another state, with a net moment of 1.0 μB per formula unit, has a gap that is 0.14 eV narrower.", "In r²SCAN+rVV10, a gap as narrow as this crystal's is often half the real one, or less.", "By the formula's charges, its Pb has a partly filled s shell, so in the real crystal those ions may split into two valences, and have no moments. In our tests the lowest forms of BaBiO₃, SrBiO₃ and BiO₂ had two Bi sites and no moments."]}, "run_times": {"this_property": ["Our DFT code, r²SCAN+rVV10 single point, 205 runs (spin-polarised): from 41 s (26 atoms, 96 k-points) to 3.8 min (52 atoms, 48 k-points) on 16 vCPUs, summing to 6.1 h.", "Our DFT code, PBEsol single point (26 atoms, 12 k-points, spin-polarised): 7 s on 16 vCPUs (AMD EPYC).", "Our DFT code, PBEsol relaxation, 2 runs (26 atoms, spin-polarised): 17 s (48 k-points, 2 steps) and 39 s (24 k-points, 8 steps) on 16 vCPUs (AMD EPYC).", "Our DFT code, PBEsol single point with band energies, 2 runs (26 atoms, 48 k-points, spin-polarised): 56 s (bands at 90 k-points) and 66 s (bands at 68 k-points) on 16 vCPUs (AMD EPYC).", "phonopy, phonon spectrum and thermal properties from given force constants (13 atoms): 3 s on 4 vCPUs (AMD EPYC).", "phonopy, phonon density of states from given force constants (13 atoms): 2 s on 4 vCPUs (AMD EPYC).", "phonopy, phonon dispersion from given force constants (13 atoms): 2 s on 4 vCPUs (AMD EPYC).", "Together these used 99 vCPU-hours."]}}